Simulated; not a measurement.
{"formula": "K2LiGaF6", "space_group": "Fm-3m", "property": "point defect", "of": {"defect": "Si on Ga's site"}, "method": {"name": "r²SCAN supercell at one k-point, searched from several starting structures in PBEsol, relaxed in VASP, given its energies by single points in our DFT code, corrected for its size, and set against HSE06's band edges", "program": "VASP 6.6.1 for the supercells' structures, with our DFT code for their energies, our DFT code for the band edges and the permittivity, and pydefect 0.10.1 for the correction", "known_error": "Twenty donors' levels were 0.15 eV from measured ones on average, but the seven deeper than 0.1 eV were 0.4 off and the worst 1.4; formation energies were 0.5 eV off for Schottky and Frenkel pairs, nearly all in halides, and a like calculation of neutral oxygen vacancies was 0.8 eV off. All those tests but the oxygen vacancies' had VASP's energies for the supercells, and not our DFT code's. The cells weren't relaxed again in our DFT code, which would usually change the energies only slightly."}, "notes": ["Charges from +1 to −1 were calculated, in a supercell of 60 atoms whose images lie 9.7 Å apart. There, at one mean-value k-point, away from Γ, VASP relaxed ten defect structures with PBEsol, and then, with r²SCAN, the best at each charge that the defect held. A relaxation stops, often at its first step in the second functional, once it is predicted to gain under 4 meV more in the first or 8 meV in the second, and that gain is counted. One that runs out of steps may have up to 50 meV left. The size correction (after Kumagai and Oba) uses a static permittivity of 7.3.", "The remaining notes are on the crystal's structure and ground state.", "The gap of a halide in r²SCAN is typically 25 to 35% too narrow, by our tests."], "caution": "Some of these results are doubtful; see the notes after them.", "structure": {"cell": {"a": 7.926}, "sites": [["K", "8c", 0.25, 0.25, 0.25], ["Li", "4a", 0, 0, 0], ["Ga", "4b", 0.5, 0.5, 0.5], ["F", "24e", 0.2604, 0, 0]], "relaxed_in": "r²SCAN", "starting_structure": "a calculated one from the Materials Project"}, "values": {"host_band_gap_eV": 9.03, "stable_charges": [1, 0], "further_charges_may_be_stable": true, "transition_levels": [{"charges": "+1/0", "above_valence_band_eV": null, "below_conduction_band_eV": null}], "formation_energy_with_fermi_level_at_valence_band_top_eV": {"+1": -5.72, "0": null, "-1": 11.26}, "formation_energy_with_fermi_level_in_mid_gap_eV": -1.21, "growth_for_these_energies": {"favours_the_defect": "most", "chemical_potentials_from_elements_at_0_K_eV": {"Si": -1.53, "Ga": 0.0}, "in_equilibrium_with": ["elemental Ga", "solid LiF from the Materials Project", "solid KF from the Materials Project", "solid K₂SiF₆ from the Materials Project"]}, "unpaired_electrons": {"+1": 0, "0": 1}}, "ground_state": {"method": "r²SCAN", "program": "our DFT code", "energy_above_hull_meV_per_atom": 0, "magnetic_order": "none"}, "notes_on_the_results": {"notes": ["Aligned by the mean electrostatic potential, HSE06's valence-band top lies 1.11 eV below r²SCAN's, and its conduction-band bottom 0.34 eV above r²SCAN's, whose gap is 7.58 eV with the supercell's settings. Unless it is said below, a deep level stays put while those edges move, so its depth changes by that edge's shift.", "The formation energies and levels are from single points in our DFT code with r²SCAN, at the same k-point, on the structures that VASP relaxed: the perfect cell's and the defect's at charges of +1, 0 and −1, and also as the trapped electron distorts it. The elements' energies are our DFT code's too, as the chemical potentials are. The structures, the spins, the orbitals that decide which states count and the relaxation that follows a capture are VASP's. So are r²SCAN's own gap and band edges above.", "It isn't known whether the defect can turn negative.", "At a charge of +1, it has 6 F at 1.71 Å, where Ga had 6 F at 1.90 Å. At a charge of 0 the defect has the localised electron. 52% of its orbital is on one Ga, with 43% in all on six F nearby. The Ga's 6 bonds to F, of 1.91 Å, lengthen by between 0.18 and 0.23 Å.", "The following capture's numbers are only for information, and aren't settled, since the energy of one of its two charges isn't. At a charge of 0 the defect can capture a hole from the valence-band top, which frees 7.01 eV. The atoms then move, by 2.6 amu^½ Å in mass-weighted distance, and give 2.69 eV to phonons, so the emission peaks at 4.33 eV. Of that relaxation, 0.63 eV is the correction for the cell's size, mostly for the ions' polarisation beyond it. The motion and its forces are only those within the cell. By the forces that set off that motion, the phonons' mean energy is 52 meV, and so the Huang–Rhys factor is 52. That makes the band 0.88 eV wide at half its height in the cold, and 1.01 eV at 300 K. The two states' parabolas cross 1.7 eV up, which is the classical barrier to capture without light. Any error in HSE06's gap passes into these energies.", "At a charge of 0 the electron is loosely trapped. In our tests such ones came out up to 1.1 eV deeper than in HSE06, so that charge's energy and levels aren't settled.", "These numbers aren't settled, and are only for information. With the Fermi level at the valence-band top, the formation energy came out at 1.29 eV at a charge of 0. A localised carrier's energy is from an orbital of the distorted cell without it, and moves with its band edge from r²SCAN to HSE06. Counted from the valence-band top, the runs put the level (+1/0) at 7.01 eV.", "F₂ is taken as no richer than at 1000 K and 1 bar, and all else is at 0 K. With the Fermi level less than 5.72 eV above the valence-band top its energy is below zero, so it would form until it had pushed the Fermi level back.", "Only the nearest neighbours are listed, so longer bonds may be left out. HSE06 often makes so wide a gap too narrow, by a few tenths of an eV or, in the widest, by over 2 eV, so levels may lie further from one edge or both than is given, and one just inside the true gap may be missed. The edges' error also passes into the formation energies of charged states, and of those with a shallow or localised carrier."]}, "run_times": {"this_property": ["Our DFT code, r²SCAN single point, 6 runs: from 4 s (10 atoms, 4×4×4 k-mesh) to 32 s (60 atoms, 1 k-point, spin-polarised) on 4 vCPUs (Intel Xeon), summing to 1.8 min.", "Our DFT code, HSE06 single point (10 atoms, 4×4×4 k-mesh): 14 s on 16 vCPUs (Intel Xeon).", "Our DFT code, r²SCAN single point with band energies (10 atoms, 5×5×5 k-mesh, bands at 4 k-points): 8 s on 4 vCPUs (Intel Xeon).", "Our DFT code, r²SCAN DFPT Γ-point phonons, permittivity and Born charges with their ground state (10 atoms, 4×4×4 k-mesh, further k-points of its own for the field's response): 56 s on 4 vCPUs (Intel Xeon).", "pydefect, finite-size charge corrections, 14 runs: 2 to 3 s each on 4 vCPUs, summing to 37 s.", "Our DFT code, r²SCAN single point with band energies (10 atoms, 5×5×5 k-mesh, bands at 16 k-points): 5 s on 4 vCPUs (Intel Xeon).", "Its runs, timed or not, include those on the perfect crystal, and any on an element, but not those behind its hull of competing phases."]}}